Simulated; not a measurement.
{"formula": "BaSnF6", "space_group": "R-3", "property": "effective masses", "method": {"name": "r²SCAN without spin–orbit coupling or phonons, as the bare bands' conductivity masses, averaged over each edge's carriers at 300 K", "program": "The DFT code and BoltzTraP2 26.3.1"}, "notes": ["A carrier's mass is the harmonic mean over directions.", "The distance to the next band is the least at one k-point, among the states within 0.1 eV of the edge.", "The remaining notes are on the crystal's structure and ground state.", "The gap of a halide in r²SCAN is typically 25 to 35% too narrow, by our tests."], "caution": "Some of these results are doubtful; see the notes after them.", "structure": {"cell": {"a": 7.405, "c": 7.383}, "sites": [["Ba", "3a", 0, 0, 0], ["Sn", "3b", 0, 0, 0.5], ["F", "18f", 0.0668, 0.2346, 0.6656]], "relaxed_in": "r²SCAN", "starting_structure": "a calculated one from the Materials Project"}, "values": {"electron_mass_mₑ": 0.66, "electron_masses_by_direction_mₑ": {"in the ab plane": 0.67, "along c": 0.65}, "electron_density_of_states_mass_mₑ": 0.65, "effective_density_of_conduction_states_at_300_K_per_cm3": 1.3e+19, "conduction_bottom_at": "Γ", "distance_to_the_next_conduction_band_eV": 4.19, "hole_mass_mₑ": 16, "hole_masses_by_direction_mₑ": {"in the ab plane": 14, "along c": 30}, "hole_density_of_states_mass_mₑ": 29, "effective_density_of_valence_states_at_300_K_per_cm3": 3.8e+21, "valence_top_at": "Γ", "distance_to_the_next_valence_band_eV": 0.0}, "ground_state": {"method": "r²SCAN", "program": "dft", "energy_above_hull_meV_per_atom": 0, "magnetic_order": "none"}, "notes_on_the_results": {"on_the_method": {"known_error": "We have no test on bands as narrow as its holes', whose masses depend strongly on the functional, and whose real carriers often hop as small polarons, while in our tests the electrons' masses of 12 semiconductors were 8% off HSE06's."}}, "run_times": {"this_property": ["r²SCAN single point with band energies, 2 runs (8 atoms, 81 k-points): 3 s (bands at 1 k-point) and 7 s (bands at 96 k-points) on 4 vCPUs.", "r²SCAN single point with band energies, 4 runs (8 atoms, 81 k-points): from 5 s (bands at 260 k-points) to 8 s (bands at 320 k-points) on 16 vCPUs, summing to 25 s.", "BoltzTraP2, band interpolation and Boltzmann transport (8 atoms, 6 bands, 616 irreducible k-points): 12 s on 4 vCPUs (AMD EPYC).", "Together these used 8.1 vCPU-minutes."]}}